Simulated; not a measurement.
{"formula": "TlCoVCl6", "space_group": "C2", "property": "altermagnetism and spin splitting", "method": {"name": "r²SCAN+U+rVV10 (U = 2.3 eV on Co and 1 eV on V)", "program": "dft", "known_error": "Its classing of a given order agreed with a second analysis for all 137 antiferromagnets in our tests, so it is as sure as the calculated order and structure."}, "notes": ["These values belong to the calculated collinear order, which may well not be the real one, and another order would have others.", "In the calculated order, spins are opposed in all of the Co–V pairs at 3.61 Å and in none at 3.65 Å. The real crystal's pattern can be another.", "The values leave out spin–orbit coupling.", "The remaining notes are on the crystal's structure and ground state.", "In our tests on five chlorides and bromides, the gap in r²SCAN with a U was up to 1.5 eV too narrow.", "r²SCAN+U+rVV10 can choose the wrong magnetic order, or give one to a crystal that really has none.", "With a U, an order of the d orbitals can distort a crystal far more than it really does."], "caution": "The crystal's structure or ground state is in some doubt; see the notes after the results.", "structure": {"cell": {"a": 6.291, "b": 10.858, "c": 6.94, "beta": 90.89}, "sites": [["Tl", "2a", 0, 0, 0], ["Co", "2b", 0, 0.669, 0.5], ["V", "2b", 0, 0.3331, 0.5], ["Cl", "4c", 0.1199, 0.4988, 0.703], ["Cl", "4c", 0.1823, 0.1903, 0.7008], ["Cl", "4c", 0.1894, 0.8184, 0.6975]], "relaxed_in": "r²SCAN+U+rVV10 (U = 2.3 eV on Co and 1 eV on V)", "starting_structure": "a calculated one from the Alexandria database"}, "values": {"is_altermagnet": false, "largest_spin_moment_within_a_sphere_μB": 2.66}, "ground_state": {"method": "r²SCAN+U+rVV10", "program": "dft", "energy_above_hull_meV_per_atom": 35, "magnetic_order": "antiferromagnetic", "kind_of_order_is_decided_in_this_method": false}, "notes_on_the_results": {"notes": ["It isn't an altermagnet, since a translation takes one spin's atoms to the other's, which makes the two spins' bands the same at every k-point. None of the orders that were searched is one.", "The remaining notes are on the crystal's structure and ground state.", "The crystal's relaxation began in space group P312 with 9 atoms in the primitive cell, and didn't keep that symmetry.", "The magnetic order is undecided, since the lowest states are too close to rank with confidence.", "The gap depends on the order: in r²SCAN+U+rVV10 and on the same k-points, another state, with a net moment of 1.0 μB per formula unit, has a gap that is 0.18 eV narrower."]}}